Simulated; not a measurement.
{"formula": "CeB2C2", "space_group": "P4/mbm", "property": "electric field gradients and quadrupole couplings", "method": {"name": "r²SCAN", "program": "dft", "known_error": "In our tests on 74 crystals, none a known magnet or with a U, 83 quadrupole couplings lay typically 10% from the measured ones, but small ones can be far off, and in four salts with nearly degenerate d orbitals Fe's Mössbauer splittings were mostly 1.6 to 3 times too large."}, "notes": ["The gradients are for atoms at rest. Vzz is the tensor's principal value of largest size. A coupling is the size of eQVzz/h, for the isotope's tabulated quadrupole moment Q (Stone, IAEA, INDC(NDS)-0833, 2021).", "Spin–orbit coupling is left out, which can move the gradients at and beside Ce. In our tests it moved some heavy elements' by next to nothing, and Bi's in Bi₂Se₃ by over half.", "The gradients are those of the magnetic state, whose order, uneven filling of the orbitals or slight distortion can give a site a gradient or an asymmetry that the structure's symmetry forbids. Where it makes a site's atoms differ, the largest is given. An NQR line leaves out the hyperfine field of that order, which would split it.", "The remaining notes are on the crystal's structure and ground state.", "r²SCAN leaves the 4f electron of trivalent Ce at the Fermi level, which can make an insulator a metal. A partly filled 4f shell has several states in r²SCAN, and a calculation can end in one that is up to 0.1 eV per atom above the lowest.", "r²SCAN can give a metal moments that are too large, or that the real one lacks, and can choose the wrong order."], "caution": "Some of these results are doubtful; see the notes after them.", "values": {"sites": {"Ce": {"Vzz_1e21_V_per_m2": null}, "B": {"Vzz_1e21_V_per_m2": 1.42, "asymmetry": 0.21, "Vzz_axis": "along c", "isotope": "11B", "quadrupole_coupling_size_MHz": 1.39, "highest_NQR_line_MHz": 0.7}, "C": {"Vzz_1e21_V_per_m2": 1.89, "asymmetry": 0.09}}}, "structure": {"cell": {"a": 5.375, "c": 3.84}, "sites": [["Ce", "2a", 0, 0, 0], ["B", "4h", 0.1372, 0.6372, 0.5], ["C", "4h", 0.3385, 0.8385, 0.5]], "relaxed_in": "r²SCAN", "starting_structure": "a measured one from the Crystallography Open Database"}, "ground_state": {"method": "r²SCAN", "program": "dft", "energy_above_hull_meV_per_atom": 0, "magnetic_order": "antiferromagnetic", "kind_of_order_is_decided_in_this_method": false}, "notes_on_the_results": {"notes": ["In 10²¹ V/m², Vzz comes out as −7.57 (asymmetry 0.05) at Ce. That isn't given as a value, since the f shell may be partly filled, and this calculation can't be relied on for which of its orbitals are filled.", "By Löwdin's projections, B's p orbital along the axis of Vzz holds 0.75 electrons, and the two across it 0.79 each on average. These counts move charge from anions to cations, so they compare only between sites with like neighbours, and to about 0.03 electron. In our tests an imbalance of under 0.2 electron followed the gradient poorly.", "At C, a coarser mesh of k-points may change the gradient by up to a quarter, or by 0.04 × 10²¹ V/m² where it is small.", "The remaining notes are on the crystal's structure and ground state.", "The magnetic order is undecided, since the lowest states are too close to rank with confidence."]}, "run_times": {"this_property": ["r²SCAN single point with electric field gradients (40 atoms, 240 k-points, spin-polarised): 12 min on 16 vCPUs (AMD EPYC).", "r²SCAN single point with electric field gradients (40 atoms, 120 k-points, spin-polarised): 9.5 min on 32 vCPUs (AMD EPYC).", "r²SCAN single point (40 atoms, 256 k-points, spin-polarised): 12 min on 16 vCPUs (AMD EPYC).", "Together these used 12 vCPU-hours."]}}